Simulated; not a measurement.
{"formula": "V2O3(SeO4)2", "space_group": "C2/c", "property": "point defect", "of": {"defect": "S on O's site", "site": ["O", "8f", 0.0956, 0.1095, 0.6181]}, "method": {"name": "HSE06 supercell at one k-point, with the atoms held where r²SCAN left them after a search in PBEsol, and corrected for its size", "program": "VASP 6.6.1, with our DFT code for the band gap and the permittivities, and pydefect 0.10.1 for the correction"}, "notes": ["No charge more positive than +4 was calculated, though it may reach one, so a level may be missing. An electron that might trap itself beside it wasn't sought. Only the nearest neighbours are listed, so longer bonds may be left out.", "In such a compound of V, HSE06's gap may be too wide as well as too narrow, and the levels' depths err with it.", "The remaining notes are on the crystal's structure and ground state.", "In our tests on thirteen oxides of pentavalent V, the gap in r²SCAN was from 13% narrower than the measured one to 30% wider, and more often wider."], "caution": "Some of these results are doubtful; see the notes after them.", "structure": {"cell": {"a": 15.398, "b": 5.567, "c": 9.815, "beta": 111.54}, "sites": [["V", "8f", 0.1214, 0.0863, 0.2933], ["Se", "8f", 0.1467, 0.3647, 0.5995], ["O", "4e", 0, 0.1123, 0.25], ["O", "8f", 0.0909, 0.4059, 0.1254], ["O", "8f", 0.0956, 0.1095, 0.6181], ["O", "8f", 0.1474, 0.3634, 0.4306], ["O", "8f", 0.1514, 0.1157, 0.9113], ["O", "8f", 0.2445, 0.151, 0.2805]], "relaxed_in": "r²SCAN", "starting_structure": "a calculated one from the Materials Project"}, "values": {"host_band_gap_eV": 3.74, "stable_charges": null, "transition_levels": [{"charges": "+4/+2", "above_valence_band_eV": 1.27, "below_conduction_band_eV": 2.47}, {"charges": "+2/0", "above_valence_band_eV": 1.97, "below_conduction_band_eV": 1.76}, {"charges": "0/-1", "above_valence_band_eV": null, "below_conduction_band_eV": null}]}, "ground_state": {"method": "r²SCAN", "program": "our DFT code", "energy_above_hull_meV_per_atom": 28, "magnetic_order": "none"}, "notes_on_the_results": {"notes": ["Charges from +4 to −2 were calculated, in a supercell of 90 atoms whose images lie 9.8 Å apart. There, at one mean-value k-point, away from Γ, VASP relaxed 27 defect structures with PBEsol, and then, with r²SCAN, the best at each charge that the defect held. A relaxation stops, often at its first step in the second functional, once it is predicted to gain under 4 meV more in the first or 8 meV in the second, and that gain is counted. One that runs out of steps may have up to 50 meV left. The size correction (after Kumagai and Oba) uses a static permittivity of 7.6 to 17.9 by axis. Of three sites it is on the one that is lowest at a charge of 0, by 0.34 and 0.47 eV in PBEsol. Its other charges were started only there, and on another site its levels may differ. Of the six sites that O has, only three were calculated.", "VASP then ran HSE06 on seven of the defect's structures and on the perfect cell, with the atoms held. Those are the states that were stable in r²SCAN or might become so, and the hybrid hasn't tested any other charge. The valence-band top is the perfect cell's highest level, moved by r²SCAN's step from its k-point to the true top, and the gap of 3.7 eV is HSE06's by our DFT code.", "The study in r²SCAN has these doubts. At a charge of −1, but for the move of the conduction-band bottom to HSE06's, electrons are bound hardly more deeply than in the perfect crystal, if at all, and may lie on the host. So that charge isn't counted. Whether a charge more negative than 0 is stable isn't known, since that turns on an energy that this method can't give. The hybrid ran only on its structures, so a level beside a charge of −1 isn't settled here either.", "As the Fermi level rises through the gap, the defect's charge seems to go from +4 to +2, then 0, then −1. (+4/+2) lies 1.27 eV above the valence-band top and 2.47 eV below the conduction-band bottom. It takes more than one electron at once (negative U), and there the charge +3 lies 0.31 eV higher. (+2/0) lies 1.97 eV above the valence-band top and 1.76 eV below the conduction-band bottom. It takes more than one electron at once (negative U), and there the charge +1 lies 0.31 eV higher. (0/−1) isn't settled, and came out 2.47 eV above the valence-band top and 1.27 eV below the conduction-band bottom.", "Counting from the valence-band top, the study from r²SCAN's energies, in the same gap, has (+4/+2) at 1.30 eV; (+2/0) at 1.94 eV; (0/−1) at 2.88 eV. Not all of that study's levels are settled.", "At a charge of 0, it has 3 O at 1.52 to 1.55 Å, where O had 1 Se at 1.67 Å and 1 V at 1.95 Å (of which 1 V is now 3.13 Å away and 1 Se is now 2.82 Å away), and lies 1.6 Å off the site, and one O atom has moved 1.3 Å towards the defect's site. At a charge of −1, with one unpaired electron and 81% of the atoms' spin on one V, it has 3 O at 1.52 to 1.54 Å, where O had 1 Se at 1.67 Å and 1 V at 1.95 Å (of which 1 V is now 3.12 Å away and 1 Se is now 2.81 Å away), and lies 1.6 Å off the site, and one O atom has moved 1.3 Å towards the defect's site. At a charge of +2, it has 3 O at 1.48 to 1.77 Å, where O had 1 Se at 1.67 Å and 1 V at 1.95 Å (of which 1 V is now 3.20 Å away and 1 Se is now 2.85 Å away), and lies 1.6 Å off the site, and one O atom has moved 1.2 Å towards the defect's site. At a charge of +4, it has 2 O at 1.44 to 1.56 Å, where O had 1 Se at 1.67 Å and 1 V at 1.95 Å (of which 1 V is now 3.21 Å away and 1 Se is now 3.22 Å away), and lies 1.8 Å off the site.", "At a charge of +4, HSE06 leaves a force of 2.0 eV/Å, net of any in the perfect cell, on an atom, so that state might gain up to some tenths of an eV by relaxing."], "on_the_method": {"known_error": "This sort of defect wasn't checked systematically, but donors' levels deeper than 0.1 eV were 0.3 eV from measured ones on average, and anion vacancies' 0.5 eV."}}, "run_times": {"this_property": ["Our DFT code, r²SCAN single point (30 atoms, 30 k-points): 16 s on 4 vCPUs (Intel Xeon Platinum 8488C).", "Our DFT code, HSE06 single point with band energies (30 atoms, 30 k-points, bands at 2 k-points): 4.3 min on 16 vCPUs (AMD EPYC).", "Our DFT code, r²SCAN single point with band energies (30 atoms, 60 k-points, bands at 4 k-points): 10 s on 16 vCPUs (AMD EPYC).", "Our DFT code, r²SCAN DFPT Γ-point phonons, permittivity and Born charges with their ground state (30 atoms, 36 k-points, further k-points of its own for the field's response): 6 s on one H100 GPU.", "pydefect, finite-size charge corrections, 37 runs: 2 to 9 s each on 4 vCPUs, summing to 1.7 min.", "Its runs, timed or not, include those on the perfect crystal, and the semilocal search for the defect's structures."]}}